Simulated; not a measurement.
{"formula": "NiZn2Al", "space_group": "P6_3/mmc", "property": "relaxed structure and formation energy", "method": {"name": "r²SCAN", "program": "dft", "known_error": "On alloys and other crystals with few anions or none in our tests, it missed measured formation enthalpies by 0.05 eV per atom and volumes by 1.5% on average. Its competing phases and elements may have used any of our builds. Put on one zero, their energies agreed within 0.13 meV per atom in nine of ten, but about one magnetic run in fifty ended in another state."}, "notes": ["A learned potential took the relaxation's first steps, and DFT finished it. No distortion of lower symmetry was looked for, except any that an order of spins or orbitals brings, so the crystal may be unstable against one.", "The hull is built from a list of measured and predicted phases of these elements, in the same method. Most of those were relaxed by a learned potential and then loosely by DFT, which in a few left the potential's cell as it was.", "In our tests the cohesive energies of 22 transition metals missed by 0.4 eV per atom on average, and a compound carries its elements' errors in proportion.", "The states at the Fermi level are averaged over about 0.1 eV.", "The formation energy is relative to ferromagnetic fcc Ni, hcp Zn and fcc Al.", "Our list of phases has no other structure of this formula, so none was compared."], "structure": {"cell": {"a": 4.076, "c": 7.554}, "sites": [["Ni", "2c", "1/3", "2/3", 0.25], ["Zn", "4f", "1/3", "2/3", 0.5769], ["Al", "2b", 0, 0, 0.25]], "relaxed_in": "r²SCAN", "before_relaxation": {"source": "a calculated one from the Alexandria database", "space_group": "P6_3/mmc", "cell": {"a": 4.12, "c": 7.688}, "sites": [["Ni", "2c", "1/3", "2/3", 0.25], ["Zn", "4f", "1/3", "2/3", 0.5766], ["Al", "2b", 0, 0, 0.25]]}}, "values": {"formation_energy_eV_per_atom": -0.276, "energy_above_hull_meV_per_atom": 82, "cohesive_energy_eV_per_atom": 3.07, "band_gap_eV": 0.0, "states_at_fermi_level_per_eV_per_atom": 0.23, "unenhanced_sommerfeld_coefficient_mJ_per_K2_per_mol_of_atoms": 0.54, "density_g_per_cm3": 6.61, "volume_Å3_per_atom": 13.58, "magnetic_order": "none", "dimensions_of_bonding": 3, "is_polar": false, "nearest_neighbours_Å": {"Ni–Al": 2.35, "Ni–Zn": 2.47}, "neighbours": {"Ni": "3 Al at 2.35 Å and 8 Zn (2 at 2.47 and 6 at 2.69 Å)", "Zn": "4 Ni (1 at 2.47 and 3 at 2.69 Å), 4 Zn at 2.62 Å and 3 Al at 2.69 Å", "Al": "3 Ni at 2.35 Å and 6 Zn at 2.69 Å"}, "shortest_distances_of_other_pairs_Å": {"Al–Al": 3.78}, "lowest_mixture_of_other_formulas": [{"formula": "Ni2Al3", "space_group": "P-3m1", "share_of_atoms": 0.417, "formation_energy_eV_per_atom": -0.64, "structure_is_from": "the Materials Project"}, {"formula": "Ni2Zn11", "space_group": "I-43m", "share_of_atoms": 0.394, "formation_energy_eV_per_atom": -0.168, "structure_is_from": "the Materials Project"}, {"formula": "Ni3Zn22", "space_group": "C2/m", "share_of_atoms": 0.189, "formation_energy_eV_per_atom": -0.132, "structure_is_from": "the Materials Project"}], "energy_above_that_mixture_meV_per_atom": 82}, "notes_on_the_results": {"notes": ["No lower state came from starting with parallel spins."]}, "run_times": {"relaxation_and_ground_state": ["The learned potential PET-OMat, first guess at the structure, which DFT may not use (8 atoms): 11 s on 4 vCPUs (AMD EPYC).", "r²SCAN single point, 5 runs (8 atoms): from 6 s (405 k-points, light settings) to 12 s (405 k-points, spin-polarised, light settings) on 4 vCPUs (AMD EPYC), summing to 47 s.", "r²SCAN relaxation (8 atoms, 405 k-points, 6 steps): 13 s on 4 vCPUs (AMD EPYC).", "r²SCAN relaxation (8 atoms, 1,008 k-points, 7 steps): 8 s on 16 vCPUs (AMD EPYC).", "r²SCAN single point with band energies (8 atoms, 600 k-points, bands at 168 k-points): 15 s on 4 vCPUs (AMD EPYC).", "Together these used 7.9 vCPU-minutes."]}}